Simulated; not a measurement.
{"formula": "YPdAgSi2", "space_group": "I-4m2", "property": "orbital make-up of the electronic states", "method": {"name": "r²SCAN, with Löwdin's projections of the states", "program": "our DFT code", "known_error": "In our tests on 61 crystals, our DFT code and VASP agreed within 0.05 eV on a centre and 1 point on a share nine times in ten, but another choice of orbitals often changes a share by 10 to 60% of itself, and typically moves a centre by 0.1 eV, or by 0.3 for an early metal's d and 0.7 for a metal's p."}, "notes": ["Our DFT code projects the states on free atoms' orbitals, made orthogonal by Löwdin's method, and our own script averages over energy, so counts and shares are approximate.", "A shell's centre is the mean energy of the middle 80% of its filled states, over all its element's atoms, and its marks are the means around their 10% and 90% points. Its count includes its share of the bonds, so a formally empty shell has one too.", "Energies are from the Fermi level, and states are counted down to −12 eV, or −17 for Y 4d and Si 3p. A shell may have gaps between its marks, so its centre is a mean and needn't be a level. Weight in a distant band can pull a mark far out, and the centre too.", "Densities of states are of both spins, and are converged to about 5%, except beside narrow peaks and in dips. Those at the Fermi level are averaged over about 0.1 eV, so beside a steep edge they take in its tail.", "The rest of the states lies in shells that aren't named, such as most elements' outer s, or in no orbital, as between the atoms. Most metals' empty p shells aren't projected on, so their neighbours' counts and shares take in part of that weight.", "The d shell of Y is wide enough to take in part of the neighbours' states, so its weight in the filled states and at the Fermi level can be too high."], "structure": {"cell": {"a": 4.12, "c": 10.359}, "sites": [["Y", "2a", 0, 0, 0], ["Pd", "2c", 0, 0.5, 0.25], ["Ag", "2d", 0, 0.5, 0.75], ["Si", "4e", 0, 0, 0.3891]], "relaxed_in": "r²SCAN", "starting_structure": "a calculated one from the Open Quantum Materials Database"}, "values": {"filled_shells": {"Y 4d": {"electrons_per_atom": 2.1, "centre_eV": -2.62, "lower_mark_eV": -7.8, "upper_mark_eV": -0.4}, "Pd 4d": {"electrons_per_atom": 9.3, "centre_eV": -3.63, "lower_mark_eV": -5.4, "upper_mark_eV": -1.7}, "Ag 4d": {"electrons_per_atom": 9.7, "centre_eV": -5.85, "lower_mark_eV": -6.8, "upper_mark_eV": -3.8}, "Si 3p": {"electrons_per_atom": 3.1, "centre_eV": -3.59, "lower_mark_eV": -7.0, "upper_mark_eV": -0.8}}, "states_at_the_fermi_level_per_eV_per_atom": 0.29, "mean_states_per_eV_per_atom_in_ranges_from_the_fermi_level": {"−1.5 to 0 eV": 0.51, "−0.3 to 0 eV": 0.32, "0 to 0.3 eV": 0.29, "0 to 1.5 eV": 0.25}, "shares_at_the_fermi_level_percent": {"Si 3p": 36, "Y 4d": 32, "Pd 4d": 14, "Ag 4d": 5, "the rest": 13}, "states_at_the_fermi_level_per_eV_per_atom_of_its_element": {"Y 4d": 0.47, "Pd 4d": 0.21, "Ag 4d": 0.075, "Si 3p": 0.26}}, "ground_state": {"method": "r²SCAN", "program": "our DFT code", "energy_above_hull_meV_per_atom": 22, "magnetic_order": "none"}, "repeats": [{"of": "the analysis of the shells", "report": ["Our own script projected VASP's r²SCAN states of our DFT code's structure on free atoms' orbitals, made orthogonal by Löwdin's method, so counts and shares are approximate.", "Filled states per atom, of the shells that this analysis covers, with their centre, and in brackets their mean energies around the 10% and the 90% mark: Y 4d, 2.1 electrons at −2.64 eV (−7.86 to −0.43); Pd 4d, 9.3 electrons at −3.62 eV (−5.38 to −1.67); Ag 4d, 9.7 electrons at −5.85 eV (−6.84 to −3.84); Si 3p, 3.1 electrons at −3.58 eV (−6.98 to −0.82).", "Energies are from the Fermi level, and states are counted down to −12 eV, or −17 for Y 4d and Si 3p. A shell may have gaps between its marks, and a little weight in a distant band can pull either one far out. The d shell of Y is wide enough to take in part of its neighbours' states, so its count can be too high."]}, {"of": "the analysis of the Fermi level", "report": ["Our own script projected VASP's r²SCAN states of our DFT code's structure on free atoms' orbitals, made orthogonal by Löwdin's method, so counts and shares are approximate.", "States at the Fermi level, per eV and per atom of each element: Y 4d 0.468, Pd 4d 0.204, Ag 4d 0.075 and Si 3p 0.261. So the states there are 32% Y 4d, 14% Pd 4d, 5% Ag 4d, 36% Si 3p and 13% in other orbitals. The d shell of Y is wide enough to take in part of its neighbours' states, so its share can be too high.", "All the states, of both spins, per eV and atom: 0.291 at the Fermi level. Below it they average 0.319 over 0.3 eV and 0.506 over 1.5 eV, and above it 0.289 and 0.246.", "Within 1.5 eV of the Fermi level, and averaged over about 0.1 eV, that density is highest (0.65) at −1.10 eV. It is lowest (0.19) at +1.00 eV."]}], "notes_on_the_results": {"notes": ["Within 1.5 eV of the Fermi level the density of states, per eV and atom and averaged over about 0.1 eV, is highest (0.65) at −1.10 eV. Within 1.5 eV of the Fermi level it is lowest (0.19) at +1.00 eV."]}, "run_times": {"this_property": ["Our DFT code, r²SCAN single point with density of states (5 atoms, 9×9×9 k-mesh, 17×17×17 k-mesh for the density of states): 44 s on 4 vCPUs (AMD EPYC)."]}}